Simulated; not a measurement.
{"formula": "Nb3CSb", "space_group": "Cmcm", "property": "electric field gradients and quadrupole couplings", "method": {"name": "r²SCAN", "program": "dft", "known_error": "In our tests on 74 crystals, 83 quadrupole couplings of various elements lay typically 10% from the measured ones, and within 25% four times in five, though small ones can be far off."}, "notes": ["The gradients are for atoms at rest. Vzz is the tensor's principal value of largest size. A coupling is the size of eQVzz/h, for the isotope's tabulated quadrupole moment Q (Stone, IAEA, INDC(NDS)-0833, 2021). A site's number counts its element's sites in the structure's order.", "Spin–orbit coupling is left out, which can move the gradients at and beside Sb. In our tests it moved some heavy elements' by next to nothing, and Bi's in Bi₂Se₃ by over half."], "caution": "Some of these results are doubtful; see the notes after them.", "values": {"sites": {"Nb1": {"Vzz_1e21_V_per_m2": -19.2, "asymmetry": 0.49, "isotope": "93Nb", "quadrupole_coupling_size_MHz": 149, "highest_NQR_line_MHz": 24.3}, "Nb2": {"Vzz_1e21_V_per_m2": 2.06, "asymmetry": 0.41, "isotope": "93Nb", "quadrupole_coupling_size_MHz": 16.0, "highest_NQR_line_MHz": 2.62}, "C": {"Vzz_1e21_V_per_m2": -0.65, "asymmetry": 0.11}, "Sb": {"Vzz_1e21_V_per_m2": -5.17, "asymmetry": 0.16, "Vzz_axis": "along c", "isotope": "121Sb", "quadrupole_coupling_size_MHz": 67.8, "highest_NQR_line_MHz": 20.2}}}, "structure": {"cell": {"a": 3.397, "b": 11.411, "c": 8.454}, "sites": [["Nb", "4c", 0, 0.0352, 0.25], ["Nb", "8f", 0, 0.3799, 0.049], ["C", "4a", 0, 0, 0], ["Sb", "4c", 0, 0.7396, 0.25]], "relaxed_in": "r²SCAN", "starting_structure": "a calculated one from the Open Quantum Materials Database"}, "ground_state": {"method": "r²SCAN", "program": "dft", "energy_above_hull_meV_per_atom": 64, "magnetic_order": "none"}, "notes_on_the_results": {"notes": ["By Löwdin's projections, Sb's p orbital along the axis of Vzz holds 1.24 electrons, and the two across it 1.16 each on average. These counts move charge from anions to cations, so they compare only between sites with like neighbours, and to about 0.03 electron. In our tests an imbalance of under 0.2 electron followed the gradient poorly.", "At Nb1, Nb2 and C, a coarser mesh of k-points may change the gradient by up to a quarter, or by 0.04 × 10²¹ V/m² where it is small."]}, "run_times": {"this_property": ["r²SCAN single point with electric field gradients, 2 runs (10 atoms): 7 s (1,176 k-points) and 24 s (2,430 k-points) on 16 vCPUs.", "r²SCAN single point (10 atoms, 576 k-points): 50 s on 4 vCPUs (Intel Xeon).", "Together these used 12 vCPU-minutes."]}}